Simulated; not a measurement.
{"formula": "BaGeSiS4", "space_group": "P2_1/m", "property": "infrared spectrum", "method": {"name": "r²SCAN+rVV10, from the harmonic vibrations at Γ and the Born charges, with the response to a field in r²SCAN", "program": "dft", "known_error": "In our tests of r²SCAN on 200 measured infrared and Raman lines of 41 crystals, half of the frequencies were within 1.6% and nine in ten within 7%, soft ones worst, but no intensity was compared with a measurement."}, "notes": ["By symmetry, the optical modes are 13Ag + 8Bg, seen in Raman spectra alone; and 7Au + 11Bu, seen in infrared spectra alone.", "Only a few kinds of bond are examined in naming a mode's motion, so it may also stretch others.", "The lines are at their harmonic, transverse frequencies. Stability away from Γ wasn't calculated. Intensities are areas, averaged over directions and for a mole of the formula as it's written. A relative one has the largest as 100, and is null where symmetry forbids the line. Brackets give the direction of the field that is absorbed. Only the main shares of the kinetic energy are given.", "The remaining notes are on the crystal's structure and ground state.", "The gap in r²SCAN+rVV10 is typically 20 to 30% too narrow, by our tests."], "structure": {"cell": {"a": 7.403, "b": 6.544, "c": 7.725, "beta": 108.06}, "sites": [["Ba", "2e", 0.012, 0.25, 0.2469], ["Ge", "2e", 0.4877, 0.25, 0.2362], ["Si", "2e", 0.309, 0.25, 0.7721], ["S", "2e", 0.072, 0.25, 0.8646], ["S", "2e", 0.585, 0.25, 0.9694], ["S", "4f", 0.2856, 0.5049, 0.5933]], "relaxed_in": "r²SCAN+rVV10", "starting_structure": "a calculated one from the Alexandria database"}, "values": {"infrared_active_lines": 18, "strongest_line_cm-1": 486, "its_intensity_km_per_mol": 635, "total_intensity_km_per_mol": 2633, "highest_polar_longitudinal_frequency_cm-1": 580, "lines": [{"frequency_cm-1": 59, "symmetry": "Bg", "relative_intensity": null, "raman_active": true, "kinetic_energy": "Ba 78%, Ge 16%"}, {"frequency_cm-1": 65, "symmetry": "Bg", "relative_intensity": null, "raman_active": true, "kinetic_energy": "Ge 49%, S 28%"}, {"frequency_cm-1": 67, "symmetry": "Au (∥ b)", "relative_intensity": 6, "raman_active": false, "kinetic_energy": "Ba 55%, S 26%, Ge 15%"}, {"frequency_cm-1": 70, "symmetry": "Ag", "relative_intensity": null, "raman_active": true, "kinetic_energy": "Ba 75%"}, {"frequency_cm-1": 75, "symmetry": "Au (∥ b)", "relative_intensity": 5, "raman_active": false, "kinetic_energy": "S 87%", "motion": "turns SiS₄ groups"}, {"frequency_cm-1": 78, "symmetry": "Bu (⊥ b)", "relative_intensity": 2, "raman_active": false, "kinetic_energy": "Ge 36%, Ba 35%, S 28%"}, {"frequency_cm-1": 82, "symmetry": "Ag", "relative_intensity": null, "raman_active": true, "kinetic_energy": "Ba 86%"}, {"frequency_cm-1": 94, "symmetry": "Ag", "relative_intensity": null, "raman_active": true, "kinetic_energy": "Ge 54%, S 31%"}, {"frequency_cm-1": 113, "symmetry": "Bu (⊥ b)", "relative_intensity": 22, "raman_active": false, "kinetic_energy": "Ba 57%, S 33%"}, {"frequency_cm-1": 113, "symmetry": "Au (∥ b)", "relative_intensity": 4, "raman_active": false, "kinetic_energy": "S 77%, Ge 21%", "motion": "turns SiS₄ groups"}, {"frequency_cm-1": 121, "symmetry": "Bg", "relative_intensity": null, "raman_active": true, "kinetic_energy": "S 91%", "motion": "turns SiS₄ groups"}, {"frequency_cm-1": 121, "symmetry": "Ag", "relative_intensity": null, "raman_active": true, "kinetic_energy": "S 47%, Ge 24%, Ba 20%"}, {"frequency_cm-1": 125, "symmetry": "Ag", "relative_intensity": null, "raman_active": true, "kinetic_energy": "S 67%, Ge 21%"}, {"frequency_cm-1": 136, "symmetry": "Bg", "relative_intensity": null, "raman_active": true, "kinetic_energy": "S 75%"}, {"frequency_cm-1": 139, "symmetry": "Bu (⊥ b)", "relative_intensity": 14, "raman_active": false, "kinetic_energy": "S 61%, Ba 28%"}, {"frequency_cm-1": 145, "symmetry": "Au (∥ b)", "relative_intensity": 13, "raman_active": false, "kinetic_energy": "S 79%", "motion": "bends SiS₄ groups"}, {"frequency_cm-1": 154, "symmetry": "Bu (⊥ b)", "relative_intensity": 2, "raman_active": false, "kinetic_energy": "S 45%, Ge 44%"}, {"frequency_cm-1": 158, "symmetry": "Ag", "relative_intensity": null, "raman_active": true, "kinetic_energy": "S 62%, Ge 29%"}, {"frequency_cm-1": 174, "symmetry": "Bg", "relative_intensity": null, "raman_active": true, "kinetic_energy": "S 97%"}, {"frequency_cm-1": 195, "symmetry": "Ag", "relative_intensity": null, "raman_active": true, "kinetic_energy": "S 64%, Si 24%"}, {"frequency_cm-1": 203, "symmetry": "Bu (⊥ b)", "relative_intensity": 9, "raman_active": false, "kinetic_energy": "S 53%, Ge 30%, Si 16%"}, {"frequency_cm-1": 224, "symmetry": "Ag", "relative_intensity": null, "raman_active": true, "kinetic_energy": "S 80%", "motion": "bends SiS₄ groups"}, {"frequency_cm-1": 229, "symmetry": "Bu (⊥ b)", "relative_intensity": 1, "raman_active": false, "kinetic_energy": "S 79%, Si 15%", "motion": "bends SiS₄ groups"}, {"frequency_cm-1": 233, "symmetry": "Bg", "relative_intensity": null, "raman_active": true, "kinetic_energy": "S 84%", "motion": "bends SiS₄ groups"}, {"frequency_cm-1": 234, "symmetry": "Au (∥ b)", "relative_intensity": 6, "raman_active": false, "kinetic_energy": "S 76%, Si 20%", "motion": "bends SiS₄ groups"}, {"frequency_cm-1": 257, "symmetry": "Au (∥ b)", "relative_intensity": 50, "raman_active": false, "kinetic_energy": "S 85%", "motion": "stretches Ge–S"}, {"frequency_cm-1": 267, "symmetry": "Bg", "relative_intensity": null, "raman_active": true, "kinetic_energy": "S 83%, Ge 16%", "motion": "stretches Ge–S"}, {"frequency_cm-1": 292, "symmetry": "Bu (⊥ b)", "relative_intensity": 32, "raman_active": false, "kinetic_energy": "S 77%, Ge 19%", "motion": "bends SiS₄ groups"}, {"frequency_cm-1": 295, "symmetry": "Ag", "relative_intensity": null, "raman_active": true, "kinetic_energy": "S 75%, Ge 21%", "motion": "stretches Ge–S"}, {"frequency_cm-1": 342, "symmetry": "Ag", "relative_intensity": null, "raman_active": true, "kinetic_energy": "S 84%, Ge 15%", "motion": "bends SiS₄ groups"}, {"frequency_cm-1": 349, "symmetry": "Bu (⊥ b)", "relative_intensity": 14, "raman_active": false, "kinetic_energy": "S 83%", "motion": "bends SiS₄ groups"}, {"frequency_cm-1": 404, "symmetry": "Ag", "relative_intensity": null, "raman_active": true, "kinetic_energy": "S 98%", "motion": "stretches Si–S symmetrically"}, {"frequency_cm-1": 411, "symmetry": "Bu (⊥ b)", "relative_intensity": 9, "raman_active": false, "kinetic_energy": "S 98%", "motion": "stretches Si–S symmetrically"}, {"frequency_cm-1": 486, "symmetry": "Au (∥ b)", "relative_intensity": 100, "raman_active": false, "kinetic_energy": "Si 64%, S 36%", "motion": "stretches Si–S antisymmetrically"}, {"frequency_cm-1": 488, "symmetry": "Bg", "relative_intensity": null, "raman_active": true, "kinetic_energy": "Si 63%, S 36%", "motion": "stretches Si–S antisymmetrically"}, {"frequency_cm-1": 521, "symmetry": "Bu (⊥ b)", "relative_intensity": 59, "raman_active": false, "kinetic_energy": "Si 63%, S 37%", "motion": "stretches Si–S antisymmetrically"}, {"frequency_cm-1": 524, "symmetry": "Ag", "relative_intensity": null, "raman_active": true, "kinetic_energy": "Si 62%, S 36%", "motion": "stretches Si–S antisymmetrically"}, {"frequency_cm-1": 555, "symmetry": "Bu (⊥ b)", "relative_intensity": 68, "raman_active": false, "kinetic_energy": "Si 64%, S 36%", "motion": "stretches Si–S antisymmetrically"}, {"frequency_cm-1": 560, "symmetry": "Ag", "relative_intensity": null, "raman_active": true, "kinetic_energy": "Si 63%, S 37%", "motion": "stretches Si–S antisymmetrically"}]}, "ground_state": {"method": "r²SCAN+rVV10", "program": "dft", "energy_above_hull_meV_per_atom": 30, "magnetic_order": "none"}, "notes_on_the_results": {"notes": ["The Born charges, as means over directions and each element's atoms, are 2.82 for Ba, 2.05 for Ge, 2.67 for Si and −1.89 for S. A line's dipole needn't follow from the mean Born charges, since their principal values run from 1.03 to 2.69 for Ge, from 2.22 to 3.28 for Si and from −3.11 to −1.05 for S."]}, "run_times": {"this_property": ["r²SCAN+rVV10 finite-difference Γ-point phonons with their ground state (14 atoms, 40 k-points): 72 s on 16 vCPUs (AMD EPYC).", "r²SCAN DFPT permittivity and Born charges with their ground state (14 atoms, 40 k-points, further k-points of its own for the field's response): 30 s on 16 vCPUs (AMD EPYC).", "Together these used 27 vCPU-minutes."]}}